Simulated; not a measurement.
{"title": "First ligand exchange, on hydroxylated α-Al₂O₃(0001), with 15.3 bridging OH per nm²: B₂H₆ binds at O–H and loses H as H₂", "sort": "first ligand exchange", "process": "Steps of this sort occur in a precursor's half-cycle of atomic layer deposition. These molecules and this surface are one of many combinations that were calculated for comparison, and need not be a working process.", "equation": "O–H* + B₂H₆ → O–B₂H₅* + H₂", "notation": "A star marks what is bound to the surface.", "surface": "hydroxylated α-Al₂O₃(0001), with 15.3 bridging OH per nm²", "molecules": ["B₂H₆, diborane", "H₂, hydrogen"], "series": [{"series": "on several surfaces: B₂H₆ binds at X–H and loses H as H₂", "what_changes": "the surface", "here": "hydroxylated α-Al₂O₃(0001), with 15.3 bridging OH per nm²"}, {"series": "on hydroxylated α-Al₂O₃(0001), with 15.3 bridging OH per nm²: a precursor of B binds at O–H and loses H as H₂", "what_changes": "the rest of the precursor", "here": "B₂H₆"}], "method": {"slab": "The slab was cut from the bulk crystal, with 4 Al–O₃–Al layers, of which the lowest is held. Each outer Al was replaced by three H. Its back is bare and relaxed. The cell has r²SCAN+rVV10's own lattice constants. For this record DFT relaxed all but the 35 held atoms of the slab's 154 (Al₄₉H₂₁O₈₄), in a periodic cell of 12.58 by 12.58 Å at 120° (1.37 nm²) that is 25 Å high.", "dft": "Plane-wave PAW DFT in our DFT code, with a cutoff of 540 eV (around which the plane waves fade out), the Γ point alone, Gaussian smearing of 0.01 eV and a dipole correction. Each gas is one molecule in a box, at the same cutoff. Structures were converged on r²SCAN+rVV10's own forces, to 0.03 eV/Å unless a doubt says otherwise, by our optimiser, in which a learned potential only chooses the next point. Each energy is then a single point with a search for lower electronic states, magnetic ones included. The values in HSE06-D3(BJ), rev-vdW-DF2, RPBE and ωB97M-V are such single points on r²SCAN+rVV10's structures, and not those methods' own minima or saddles. RPBE has no dispersion term, so can put a state that dispersion binds, as it does a large adsorbed molecule, far too high.", "search": "Paths were searched with the potential PET-MAD (PET-MAD-S 1.6, learned from r²SCAN without spin), with D3(BJ) added. From 18 choices of reacting atoms it relaxed 190 poses with the bonds half made, tried to climb from 18 of them to saddles, and drove the bonds from 20 other starts, and found 4 paths, repeats included. The choices were of these sorts: at an OH bonded to two Al, with that group's own hydrogen; at an OH bonded to two Al, with the proton of a neighbour, an OH bonded to two Al. A second learned potential made 125 further searches for saddles and relaxed 200 poses of the adsorbed gas. 4 of the lowest paths were then tried in DFT. The record gives one that runs downhill from the gas if there is one, and otherwise the lowest, preferring those without side reactions. Each saddle has a negative curvature in DFT, and was followed down on both sides. A lower path, or another reaction altogether, may exist. Any barrier between the gas and the path's start wasn't searched for in DFT.", "zero_point_terms": "They are harmonic, from the vibrations of 15 atoms at and around the reacting bonds, with all the others held. Each is for r²SCAN+rVV10's own states, and needn't suit a method whose value is between others.", "warnings": "The optimiser's points go through the program's interface for dynamics, which can warn of a trajectory's energy whenever the search jumps to an unrelated structure. A real change of electronic state at a given structure shows against its single point, and is then listed as a doubt."}, "known_errors": ["This sort of step missed our check against measurements. Against 4 measured apparent activation energies, of silanes with silica's OH and of water with Al–CH₃, with zero-point terms added, r²SCAN+rVV10 was off by 0.27 eV on average (31% of their mean size), and too low in 2. On the same structures the error was 0.26 eV (30%) in HSE06-D3(BJ), 0.28 eV (33%) in rev-vdW-DF2, 0.48 eV (56%) in RPBE. Of 5 differences over 0.3 eV between those cases, r²SCAN+rVV10 had the right sign in 3, and was off by 0.45 eV (55%) on average. One reference was measured in supercritical CO₂, and one is our slope through two measured rates. No barrier of a metal precursor, or on a nitride, was checked. As a rough test of energies, one molecule's ligand exchanges in r²SCAN+rVV10 released this share of a whole cycle's measured heat, which includes the film's condensation: 72% for Al₂O₃.", "In 97 random steps of this kind, searched with one potential, a second search with twice the tries found a path more than 0.1 eV lower, or one with no barrier, in 16, where barriers averaged 0.9 eV. Three slower ones hadn't ended, and neither search can find a mechanism that wasn't among its routes.", "On our structures, mostly of non-metals, VASP's single points repeated 133 of r²SCAN+rVV10's barriers to 0.008 eV on average (1% of their mean size), and 159 reaction energies to 0.012 eV (1%). A finer k-mesh moved such values by under 0.01 eV on average (under 1%), and by 0.17 eV at most.", "Energies are electronic ones, extrapolated to no smearing, with no zero-point, thermal or entropy terms and no spin–orbit coupling. They hold for this slab and coverage, and the slab's size wasn't varied for this case."], "doubts": ["Some of these results are doubtful; see the notes after them."], "reacting_bonds": {"site_and_mechanism": "at an OH bonded to two Al, with the proton of a neighbour, an OH bonded to two Al", "bonds_to_form": ["H135–H156", "B155–O128"], "bonds_to_break": ["O114–H135", "B155–H156"], "bonds_free_to_break_or_stay": ["B155–H157"]}, "outcome": "Two saddles were found on the path.", "values": [{"quantity": "barrier, with further reactions", "definition": "The energy of saddle 2 less that of intermediate 1. It's the path's largest rise from a minimum to a later saddle. In RPBE, another of the path's saddles or minima gives a larger value, which is the one given. It isn't that of the equation as written, since other bonds have changed too (in intermediate 1, B155–B159 parted).", "eV": null}, {"quantity": "saddle's energy from the gas", "definition": "The energy of saddle 2 less that of the reactants apart. It's negative where the saddle lies below the gas's level.", "eV": null}, {"quantity": "reverse barrier", "definition": "The energy of saddle 2 less that of the path's end. It's the largest such rise on the way back from the path's end.", "eV": null}, {"quantity": "largest rise, with further reactions", "definition": "Each method's own largest rise from one state to a later one, between the reactants and the products, among the states that it calculated. In r²SCAN+rVV10 it's from intermediate 1 to saddle 2. It isn't that of the equation as written, since other bonds have changed too (in intermediate 1, B155–B159 parted).", "eV": null}, {"quantity": "adsorption energy", "definition": "The energy of the adsorbed complex less that of the reactants apart. It's negative where the gas binds, before it reacts. Only places near the reacting sites were searched.", "eV": {"r²SCAN+rVV10": -0.41, "HSE06-D3(BJ)": -0.44, "rev-vdW-DF2": -0.38, "RPBE": 0.11, "ωB97M-V": -0.42}, "agreement": "The slab's 4 methods with dispersion agree on the sign, and span 0.06 eV, or 15% of r²SCAN+rVV10's value. RPBE, without dispersion, has the opposite sign to r²SCAN+rVV10.", "zero_point_term_to_add_eV": {"r²SCAN+rVV10": 0.05}}, {"quantity": "reaction energy", "definition": "The energy of the products apart less that of the reactants apart. It's negative where the step releases energy. The surface after was relaxed from this path's end, and may not be in its lowest form.", "eV": {"r²SCAN+rVV10": 1.0, "HSE06-D3(BJ)": 1.06, "rev-vdW-DF2": 0.86, "RPBE": 1.45, "ωB97M-V": 1.06}, "agreement": "The slab's 4 methods with dispersion agree on the sign, and span 0.20 eV, or 20% of r²SCAN+rVV10's value. RPBE, without dispersion, has the same sign as r²SCAN+rVV10.", "zero_point_term_to_add_eV": {"r²SCAN+rVV10": -0.22}}, {"quantity": "reaction energy to the lowest product found", "definition": "The same equation's energy, to the lowest product of a separate search over sites and conformers, which a learned potential proposed and DFT relaxed. No path to that product was calculated. This case's series take this value. Its route or site, before it relaxed: at an OH bonded to two Al, with that group's own hydrogen. In it O114 is bonded to B155, Al110 and Al100; B155 is bonded to H158, O114, H161, H157 and B159; H157 is bonded to B159 and B155.", "eV": {"r²SCAN+rVV10": -0.95, "HSE06-D3(BJ)": -0.9, "rev-vdW-DF2": -0.95, "RPBE": -0.33, "ωB97M-V": -0.9}, "agreement": "The slab's 4 methods with dispersion agree on the sign, and span 0.05 eV, or 5% of r²SCAN+rVV10's value. RPBE, without dispersion, has the same sign as r²SCAN+rVV10."}, {"quantity": "reaction energy before anything leaves", "definition": "The energy of the path's end less that of the reactants apart.", "eV": {"r²SCAN+rVV10": 0.88, "HSE06-D3(BJ)": 0.92, "rev-vdW-DF2": 0.75, "RPBE": 1.49, "ωB97M-V": 0.92}, "agreement": "The slab's 4 methods with dispersion agree on the sign, and span 0.17 eV, or 19% of r²SCAN+rVV10's value. RPBE, without dispersion, has the same sign as r²SCAN+rVV10.", "zero_point_term_to_add_eV": {"r²SCAN+rVV10": -0.12}}, {"quantity": "desorption energy of what leaves", "definition": "The energy of the products apart less that of the path's end. It includes the surface's relaxation afterwards, and no barrier to it was searched for.", "eV": {"r²SCAN+rVV10": 0.12, "HSE06-D3(BJ)": 0.14, "rev-vdW-DF2": 0.11, "RPBE": -0.03, "ωB97M-V": 0.14}, "agreement": "The slab's 4 methods with dispersion agree on the sign, and span 0.03 eV, or 25% of r²SCAN+rVV10's value.", "zero_point_term_to_add_eV": {"r²SCAN+rVV10": -0.1}}], "notes": ["No rate is given, since the barrier or the vibrations that were calculated don't support one."], "states": {"about": "All of these are r²SCAN+rVV10's, unless a key names another method. An atom's number is its place in the cell, and a bonded neighbour is any atom within about 1.3 times the sum of the covalent radii, which at a saddle can be a mere contact. Energies count from the surface before the step, with any arriving gas far away. An imaginary wavenumber is from DFT's curvature along a direction that the optimiser's model gave, so its size is a lower limit. Stiff vibrations are the harmonic ones above 1300 cm⁻¹, of the atoms around the reacting bonds alone. A slab's gap and edges are those of the whole thin slab at its k-points, surface states and underside included, so they aren't the material's own. Where a molecule has no bound empty level, its LUMO is a state of its box. The dipole is the whole cell's, and is positive where its positive end is on top.", "in_order": [{"state": "the surface before the step", "is": "a minimum", "lengths_Å": {"O114–H135": 0.96}, "stiff_vibrations_per_cm": [3615, 3837], "bonded_neighbours_Å": {"O114": "H135 0.96, Al110 1.83, Al100 1.94", "O128": "H151 0.97, Al109 1.82, Al100 1.93", "H135": "O114 0.96"}, "bader_charges_e": {"O114": -1.43, "O128": -1.5, "H135": 0.57}, "gap_eV": {"r²SCAN+rVV10": 5.0, "HSE06-D3(BJ)": 5.69}, "band_edges_from_the_vacuum_eV": {"r²SCAN+rVV10": {"highest_filled": -5.57, "lowest_empty": -0.57}, "HSE06-D3(BJ)": {"highest_filled": -6.32, "lowest_empty": -0.63}}, "dipole_e_Å": 0.84}, {"state": "the arriving gas", "is": "a molecule of B₂H₆", "lengths_Å": {"B155–H156": 1.19, "B155–H157": 1.31}, "stiff_vibrations_per_cm": [1715, 1883, 2026, 2184, 2598, 2613, 2690, 2705], "bonded_neighbours_Å": {"B155": "H158 1.19, H156 1.19, H161 1.31, H157 1.31, B159 1.75", "H156": "B155 1.19", "H157": "B159 1.31, B155 1.31"}, "bader_charges_e": {"B155": 1.89, "H156": -0.61, "H157": -0.66}, "homo_lumo_gap_eV": {"r²SCAN+rVV10": 6.54, "HSE06-D3(BJ)": 7.48}}, {"state": "the adsorbed complex", "is": "a minimum off the path, the lowest that was found with the gas whole, which may lie at another site", "energy_eV": -0.41, "lengths_Å": {"B155–H156": 1.19, "B155–H157": 1.33, "B155–O128": 2.82, "H161–O128": 2.31}, "bonded_neighbours_Å": {"O128": "H151 0.97, Al109 1.82, Al100 1.93", "B155": "H158 1.19, H156 1.19, H161 1.31, H157 1.33, B159 1.74", "H156": "B155 1.19", "H157": "B159 1.31, B155 1.33", "H161": "B159 1.31, B155 1.31"}, "bader_charges_e": {"O128": -1.49, "B155": 1.9, "H156": -0.63, "H157": -0.66, "H161": -0.67, "sum over the atoms from the gas": -0.02}, "gap_eV": {"r²SCAN+rVV10": 4.52, "HSE06-D3(BJ)": 5.6}, "dipole_e_Å": 0.73}, {"state": "the path's start", "is": "a minimum", "energy_eV": -0.37, "lengths_Å": {"H135–H156": 2.4, "B155–O128": 2.85, "O114–H135": 0.96, "B155–H156": 1.19, "B155–H157": 1.33}}, {"state": "saddle 1", "is": "a saddle", "energy_eV": -0.19, "lengths_Å": {"H135–H156": 2.05, "B155–O128": 2.01, "O114–H135": 0.96, "B155–H156": 1.19, "B155–H157": 1.61}, "angles_deg": {"O114–H135–H156": 142, "B155–H156–H135": 97, "H156–B155–O128": 97, "H157–B155–O128": 160}, "imaginary_wavenumber_per_cm": 332, "bonded_neighbours_Å": {"O114": "H135 0.96, Al110 1.82, Al100 1.92", "O128": "H151 0.98, Al109 1.87, Al100 2.01", "H135": "O114 0.96", "B155": "H158 1.19, H156 1.19, H161 1.32, B159 1.84", "H156": "B155 1.19", "H157": "B159 1.23"}, "bader_charges_e": {"O114": -1.45, "O128": -1.44, "H135": 0.57, "B155": 1.93, "H156": -0.66, "H157": -0.57}, "gap_eV": {"r²SCAN+rVV10": 5.33, "HSE06-D3(BJ)": 6.04}, "dipole_e_Å": 0.39}, {"state": "intermediate 1", "is": "a minimum", "energy_eV": -0.7, "lengths_Å": {"H135–H156": 1.89, "B155–O128": 1.52, "O114–H135": 0.96, "B155–H156": 1.21, "B155–H157": 2.71}, "bonded_neighbours_Å": {"O114": "H135 0.96, Al110 1.82, Al100 1.90", "O128": "H151 0.99, B155 1.52, Al109 1.93, Al100 2.21", "H135": "O114 0.96", "B155": "H158 1.19, H156 1.21, H161 1.29, O128 1.52", "H156": "B155 1.21", "H157": "B159 1.20"}, "bader_charges_e": {"O114": -1.46, "O128": -1.53, "H135": 0.58, "B155": 2.0, "H156": -0.64, "H157": -0.63}, "gap_eV": {"r²SCAN+rVV10": 5.44, "HSE06-D3(BJ)": 6.25}, "dipole_e_Å": 0.02, "other_bonds_since_the_reactants": "B155–B159 parted"}, {"state": "saddle 2", "is": "a saddle", "energy_eV": 1.41, "lengths_Å": {"H135–H156": 0.86, "B155–O128": 1.42, "O114–H135": 1.46, "B155–H156": 1.95, "B155–H157": 2.51}, "angles_deg": {"O114–H135–H156": 176, "B155–H156–H135": 104, "H156–B155–O128": 98, "H157–B155–O128": 151}, "imaginary_wavenumber_per_cm": 626, "bonded_neighbours_Å": {"O114": "Al110 1.75, Al100 1.80", "O128": "H151 1.00, B155 1.42, Al109 2.00", "H135": "H156 0.86", "B155": "H158 1.19, H161 1.34, O128 1.42, B159 1.81", "H156": "H135 0.86", "H157": "B159 1.19"}, "bader_charges_e": {"O114": -1.57, "O128": -1.54, "H135": 0.3, "B155": 2.05, "H156": -0.31, "H157": -0.6}, "gap_eV": {"r²SCAN+rVV10": 4.45, "HSE06-D3(BJ)": 5.08}, "dipole_e_Å": 0.35, "other_bonds_since_the_reactants": "Al100–O128 parted"}, {"state": "the path's end", "is": "a minimum", "energy_eV": 0.88, "lengths_Å": {"H135–H156": 0.75, "B155–O128": 1.4, "O114–H135": 2.33, "B155–H156": 3.85, "B155–H157": 2.5}, "bonded_neighbours_Å": {"O114": "Al110 1.74, Al100 1.79", "O128": "H151 1.02, B155 1.40, Al109 1.96", "H135": "H156 0.75", "B155": "H158 1.19, H161 1.33, H160 1.40, O128 1.40, B159 1.76", "H156": "H135 0.75", "H157": "B159 1.19"}, "bader_charges_e": {"O114": -1.64, "O128": -1.55, "H135": 0.06, "B155": 2.09, "H156": -0.07, "H157": -0.6}, "gap_eV": {"r²SCAN+rVV10": 4.14, "HSE06-D3(BJ)": 5.07}, "dipole_e_Å": 0.53, "other_bonds_since_the_reactants": "B155–H160 formed, and Al100–O128 parted"}, {"state": "the surface after the step", "is": "a minimum", "lengths_Å": {"B155–O128": 1.4, "B155–H157": 2.5}, "bonded_neighbours_Å": {"O114": "Al110 1.74, Al100 1.79", "O128": "H151 1.02, B155 1.40, Al109 1.96", "B155": "H158 1.19, H161 1.33, H160 1.40, O128 1.40, B159 1.76", "H157": "B159 1.19"}, "bader_charges_e": {"O114": -1.65, "O128": -1.55, "B155": 2.09, "H157": -0.6}, "gap_eV": {"r²SCAN+rVV10": 4.13, "HSE06-D3(BJ)": 4.98}, "band_edges_from_the_vacuum_eV": {"r²SCAN+rVV10": {"highest_filled": -5.03, "lowest_empty": -0.9}, "HSE06-D3(BJ)": {"highest_filled": -5.78, "lowest_empty": -0.81}}, "dipole_e_Å": 0.56, "other_bonds_since_the_reactants": "B155–H160 formed, and Al100–O128 parted"}, {"state": "the leaving gas", "is": "a molecule of H₂", "lengths_Å": {"H135–H156": 0.74}, "stiff_vibrations_per_cm": [4428], "bonded_neighbours_Å": {"H135": "H156 0.74", "H156": "H135 0.74"}, "bader_charges_e": {"H135": 0.0, "H156": 0.0}, "homo_lumo_gap_eV": {"r²SCAN+rVV10": 10.91, "HSE06-D3(BJ)": 11.49}}]}, "structures": {"about": "Positions in Å of the reacting groups and the atoms that hold them, with the vacuum along +z. The slab is periodic in its plane, so two bonded atoms may be printed a cell apart. The minima and saddles are r²SCAN+rVV10's.", "the path's start": "Al100 1.79 5.19 11.38; Al109 3.58 3.13 11.72; Al110 2.67 7.80 11.72; O114 1.54 6.67 12.60; O128 3.18 4.66 12.61; H135 1.89 6.42 13.46; H151 3.93 5.28 12.62; B155 2.97 4.85 15.45; H156 1.79 5.00 15.39; H157 3.24 4.22 16.59; H158 3.72 5.76 15.34; B159 3.61 3.27 15.77; H160 4.79 3.13 15.85; H161 3.32 3.87 14.65; H162 2.87 2.34 15.90", "saddle 1": "Al100 1.78 5.19 11.38; Al109 3.59 3.11 11.71; Al110 2.68 7.80 11.72; O114 1.54 6.67 12.59; O128 3.22 4.67 12.67; H135 1.82 6.44 13.48; H151 3.98 5.28 12.58; B155 3.15 4.70 14.67; H156 1.97 4.86 14.78; H157 3.35 4.22 16.20; H158 3.92 5.61 14.74; B159 3.77 3.23 15.60; H160 4.96 3.12 15.71; H161 3.57 3.49 14.37; H162 3.07 2.28 15.78", "saddle 2": "Al100 1.67 5.27 11.30; Al109 3.61 3.09 11.72; Al110 2.63 7.73 11.77; O114 1.57 6.56 12.54; O128 3.45 4.62 13.00; H135 2.01 6.34 13.91; H151 4.06 5.35 12.72; B155 3.48 4.62 14.41; H156 2.31 6.16 14.70; H157 3.22 3.44 16.61; H158 4.28 5.29 14.97; B159 2.93 3.25 15.47; H160 3.96 3.20 14.78; H161 2.34 4.33 15.06; H162 2.16 2.39 15.18", "the path's end": "Al100 1.68 5.27 11.31; Al109 3.60 3.08 11.72; Al110 2.62 7.68 11.83; O114 1.63 6.49 12.62; O128 3.56 4.61 12.94; H135 0.97 7.42 14.65; H151 4.43 5.08 12.71; B155 3.27 4.97 14.26; H156 0.72 7.65 15.32; H157 2.17 4.57 16.46; H158 3.94 5.81 14.76; B159 2.17 4.14 15.36; H160 3.38 3.85 15.08; H161 1.99 5.16 14.58; H162 1.46 3.25 15.01"}, "notes_on_the_results": {"doubts": ["By intermediate 1, B155–B159 parted too. The equation doesn't show that, and the energies include it.", "Another proposed path, which might be lower, came to nothing in DFT. It reacted in another way first. ", "The barrier counts from intermediate 1, in which a bond has already changed, and which lies 0.29 eV below the whole adsorbed gas."]}, "run_times": ["search for the step's paths with the learned potential PET-MAD and D3(BJ) (162 atoms): 8,420 s on 16 vCPUs (AMD EPYC).", "first guesses at the step's saddles with the learned potential PET-MAD and D3(BJ) (162 atoms): 388 s on 16 vCPUs (AMD EPYC).", "searches for saddles and their ends with a learned potential, and not DFT, 3 runs (162 atoms): 13 to 585 s each on one shared H100.", "turning groups about their bonds, with no energies: 3 s on 4 vCPUs (AMD EPYC).", "relaxations with a learned potential, and not DFT, 2 runs (160 to 162 atoms): 28 s each on one shared H100.", "checks of the proposed structures with the learned potential PET-MAD and D3(BJ), 2 runs (162 atoms): 35 to 561 s each on 8 vCPUs (AMD EPYC, Intel Xeon).", "r²SCAN+rVV10 relaxation in our DFT code, with the learned potential PET-MAD choosing the steps, 10 runs (154 to 162 atoms): 34 to 85 s each on 16 vCPUs (AMD EPYC).", "r²SCAN+rVV10 single point in our DFT code, with a search for lower electronic states, 15 runs (154 to 162 atoms): 46 to 122 s each on 16 vCPUs (AMD EPYC, Intel Xeon).", "r²SCAN+rVV10 relaxation of a molecule in our DFT code, with the learned potential PET-MAD choosing the steps, 2 runs (2 to 8 atoms): 18 to 22 s each on 8 vCPUs (AMD EPYC).", "r²SCAN+rVV10 single point of a molecule in our DFT code, with a search for lower electronic states, 2 runs (2 to 8 atoms): 16 to 24 s each on 8 vCPUs (AMD EPYC).", "r²SCAN+rVV10 search for saddles and their ends in our DFT code, with the learned potential PET-MAD choosing the steps, 2 runs (162 atoms): 653 to 1,533 s each on 16 vCPUs (AMD EPYC).", "search for the lowest product with the learned potential PET-MAD and D3(BJ) (162 atoms): 567 s on 16 vCPUs (AMD EPYC).", "rev-vdW-DF2 single point in our DFT code, with a search for lower electronic states, 2 runs (154 to 160 atoms): 30 to 54 s each on 16 vCPUs (AMD EPYC).", "RPBE single point in our DFT code, with a search for lower electronic states, 2 runs (154 to 160 atoms): 27 to 42 s each on 16 vCPUs (AMD EPYC).", "HSE06-D3(BJ) single point in our DFT code, with a search for lower electronic states (160 atoms): 15 s on one H200.", "ωB97M-V single point in our DFT code, with a search for lower electronic states, 2 runs (154 to 160 atoms): 21 s each on one H200.", "rev-vdW-DF2 single point of a molecule in our DFT code, with a search for lower electronic states, 2 runs (2 to 8 atoms): 17 to 25 s each on 8 vCPUs (AMD EPYC).", "RPBE single point of a molecule in our DFT code, with a search for lower electronic states, 2 runs (2 to 8 atoms): 7 to 10 s each on 8 vCPUs (AMD EPYC).", "HSE06-D3(BJ) single point of a molecule in our DFT code, with a search for lower electronic states, 2 runs (2 to 8 atoms): 12 to 26 s each on 8 vCPUs (AMD EPYC).", "ωB97M-V single point of a molecule in our DFT code, with a search for lower electronic states, 2 runs (2 to 8 atoms): 39 to 62 s each on 8 vCPUs (AMD EPYC).", "HSE06-D3(BJ) single point in our DFT code, with a search for lower electronic states (154 atoms): 18 s on one H100.", "rev-vdW-DF2 single points on 6 structures in our DFT code, with a search for lower electronic states (162 atoms): 415 s on 16 vCPUs (AMD EPYC).", "RPBE single points on 6 structures in our DFT code, with a search for lower electronic states (162 atoms): 225 s on 16 vCPUs (AMD EPYC).", "HSE06-D3(BJ) single points on 6 structures in our DFT code, with a search for lower electronic states (162 atoms): 105 s on one H200.", "ωB97M-V single points on 6 structures in our DFT code, with a search for lower electronic states (162 atoms): 119 s on one H200.", "r²SCAN+rVV10 force constants by finite differences in our DFT code, 7 runs (154 to 162 atoms): 297 to 1,179 s each on 16 vCPUs (AMD EPYC, Intel Xeon).", "r²SCAN+rVV10 force constants by finite differences in our DFT code, 2 runs (2 to 8 atoms): 38 to 159 s each on 8 vCPUs (AMD EPYC)."]}